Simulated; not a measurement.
{"material": "amorphous La₂Si₂O₇", "defect": "Cl in place of O", "method": "These results are calculated by density functional theory, in the hybrid HSE06 unless a key names another functional. The film is modelled by 6 periodic cells, with no surface, which were chosen from 8 for a low energy, a wide gap and few dangling bonds. First the learned potential PET-MAD-S 1.6 quenched them from the melt at about 70 K/ps, with springs to keep hot anions from pairing. r²SCAN then aged each by keeping whichever of over 100 local disturbances lowered it, and r²SCAN+rVV10 relaxed it to zero stress. Plain r²SCAN then relaxed its atoms once more. Each site is a random O atom of a cell. The film only relaxes about the defect, and isn't melted or annealed with it, so an impurity that was there during growth may be bonded otherwise. Our plane-wave PAW DFT code relaxed each charge at fixed volume and spin, first in r²SCAN (500 eV) from distorted starts and from the neighbouring charges' structures, and then in HSE06 (450 eV) from the best of those, at Γ. Spin–orbit coupling and zero-point motion are left out. Charged cells have Kumagai and Oba's correction, and vertical levels that of Gake et al., both in our own code, with the film's dielectric constants from perturbation theory in r²SCAN, at Γ in one to three of its cells.", "known_error": "In our tests, mostly on vacancies, H and main-group guests in oxides and nitrides, a site's thermodynamic level in HSE06 moved by 0.05 eV in VASP at the same structures (root mean square), by 0.2 in a cell four times as large, and by 0.2 with 60% more starts, which moved a mean of six sites by 0.1. Most hardly moved, and a few by 1 eV or more. Those starts moved HSE06's vertical levels by 0.4 eV, and formation energies in both HSE06 and r²SCAN by 0.2, apart from two sites in Si₃N₄. Where we compared them, HSE06's gaps of such cells lay from about 1.5 eV under measured ones (SiO₂ and AlN) to about 1 over (Nb₂O₅), so whether a level near an edge is in a real film's gap isn't settled.", "check_against_measurements": "In HSE06, eleven vertical levels in amorphous oxides were 0.9 eV from measured absorption, photoemission and detrapping energies (root mean square), which misses our bar of 0.6, though an absorption also has the attraction that these leave out. The error in a change was 1.2 eV, against 2.1 for predicting none. HSE06's thermodynamic levels in two silicate glasses failed against redox potentials in melts: under 80% of pairs were in order, and changes were worse than predicting none. A melt compensates each charge and these cells don't, and the errors follow the defect's charge, by about 1 eV for each unit.", "warnings": [], "definitions": "A level is the Fermi level at which two relaxed charges are equal in energy, whatever barrier lies between them. A vertical level keeps the atoms of its first charge, and has no attraction between electron and hole. Each method's edges are its own highest filled and lowest empty levels of the same cell with nothing added. They can be tail states, and they and the film's own traps can lie on the miscoordinated atoms that a fast quench leaves. U is the level at which a charge gains an electron less that at which it loses one. It is given only at sites where every carrier is on or beside the defect, so its mean needn't be the difference of the mean levels. A carrier counts as spread if under about half of it lies in a sphere of 15 atoms' volume. So small a cell can't hold a shallow, hydrogen-like state. A state with no unpaired electron is spin-restricted. Each method has its own state of each charge, which is the lowest that it found, except that one with a spread carrier has to be 0.7 eV lower to count, and one with a carrier trapped elsewhere 0.5 eV. Charges that weren't tried can be lower, as the film itself can trap further carriers. A bond is any contact within 0.45 Å of the covalent radii's sum that no third atom bridges at over 80°. Formation energies have the Fermi level at the method's own valence edge, and exchange atoms with Cl₂ molecules and O₂ molecules. They leave out what the glass itself gained, where undoing the defect shows a gain. An atom's spin or share is that in its Voronoi cell.", "charges_tried": ["+1", "0", "−1"], "site": "5 of 6", "place_angstrom": [6.71, 3.13, 4.75], "bonds_of_the_O_that_was_there_in_r2scan": "Si at 1.60, La at 2.47, La at 2.63 Å", "the_host_cells_atoms_by_number_of_bonds_in_r2scan": {"La": {"7": 4, "8": 13, "9": 3}, "O": {"2": 2, "3": 37, "4": 31}, "Si": {"4": 20}}, "structure_before_relaxing_made_from_the_r2scan_host": {"lattice_angstrom": [[11.786, 0.058, 0.11], [0.051, 11.281, -0.24], [0.107, -0.241, 11.636]], "positions_angstrom": {"La1": [4.78, 4.21, 3.66], "La2": [4.64, 8.33, 8.77], "La3": [4.33, 10.48, 3.99], "La4": [0.31, 7.92, 4.21], "La5": [5.18, 3.74, 9.41], "La6": [7.48, 11.22, 8.01], "La7": [5.59, -0.11, 11.48], "La8": [0.71, 4.44, 2.29], "La9": [8.58, 6.7, 8.09], "La10": [9.68, 0.58, 11.57], "La11": [11.52, 8.8, 8.54], "La12": [2.45, 5.19, 6.98], "La13": [11.77, 4.0, 9.86], "La14": [10.41, 7.96, 0.88], "La15": [6.3, 6.34, 0.72], "La16": [2.99, 0.35, 8.51], "La17": [12.07, 11.17, 2.31], "La18": [8.87, 5.41, 3.88], "La19": [8.49, 3.2, 6.7], "La20": [7.99, 10.57, 2.6], "O21": [4.79, 10.36, 1.65], "O22": [6.49, 4.02, 1.76], "O23": [2.78, 7.4, 10.29], "O24": [6.23, 8.9, 3.96], "O25": [8.56, 5.87, 1.37], "O26": [8.06, 9.65, 6.59], "O27": [0.55, 6.13, 5.84], "O28": [2.44, 9.76, 0.33], "O29": [11.92, 0.78, 7.49], "O30": [6.97, 8.13, 9.32], "O31": [4.5, 5.45, 10.89], "O32": [4.48, 1.74, 5.13], "O33": [2.77, 1.44, 0.52], "O34": [9.53, 3.14, 4.54], "O35": [11.97, 8.89, 2.26], "O36": [10.41, 8.49, 6.34], "O37": [2.8, 3.29, 2.46], "O38": [3.59, 2.59, 7.53], "O39": [2.21, 9.66, 9.34], "O40": [0.2, 4.15, 7.41], "O41": [1.77, 1.69, 9.85], "O42": [11.02, 6.5, 8.27], "O43": [6.56, 6.21, 3.85], "O44": [0.2, 0.73, 0.2], "O45": [4.75, 5.94, 8.18], "O46": [3.5, 8.15, 1.96], "O47": [9.35, 1.18, 7.39], "O48": [9.44, 8.17, 9.94], "O49": [12.16, 8.43, 10.85], "O50": [7.64, 8.42, 0.37], "O51": [4.57, 5.13, 5.78], "O52": [9.6, 1.11, 2.65], "O53": [2.24, 4.91, 9.64], "O54": [4.41, 5.82, 2.05], "O55": [9.76, 5.34, 6.28], "O56": [11.77, 2.39, 3.24], "O57": [9.77, 10.25, 0.97], "O58": [2.67, 7.62, 7.2], "O59": [8.24, 7.52, 5.2], "O60": [10.84, 5.45, 0.23], "O61": [4.05, 9.81, 6.74], "O62": [7.81, 10.37, 10.43], "O63": [10.66, 1.94, 9.59], "O64": [0.79, 3.28, 0.23], "O65": [5.9, 7.36, 6.23], "O66": [2.18, 6.11, 0.66], "O67": [10.77, 6.39, 3.15], "O68": [6.58, 1.52, 6.77], "O69": [6.47, 0.42, 4.32], "O70": [4.89, 1.89, 2.09], "O71": [7.13, 4.95, 10.31], "O72": [6.96, 5.07, 7.14], "O73": [2.68, 8.84, 4.7], "O74": [7.47, 2.58, 9.24], "O75": [2.68, 0.6, 3.01], "O76": [1.42, 9.88, 6.72], "O77": [2.5, 3.5, 5.28], "O78": [9.9, 3.74, 2.1], "O79": [10.26, 10.76, 8.91], "O80": [7.21, 1.38, 1.05], "O81": [5.1, -0.34, 9.29], "O82": [2.03, 6.26, 3.23], "O83": [5.51, 2.39, 11.3], "O84": [0.24, 10.82, 4.57], "O85": [9.04, 3.42, 11.34], "O86": [2.29, 0.83, 6.03], "O87": [9.29, 4.47, 8.9], "O88": [9.38, 9.58, 4.1], "O89": [4.91, 8.66, 11.22], "Si90": [6.12, 2.6, 1.15], "Si91": [6.63, 7.56, 4.73], "Si92": [2.94, 5.83, 10.77], "Si93": [0.93, 11.26, 5.9], "Si94": [3.02, 6.6, 2.03], "Si95": [10.56, 0.88, 8.4], "Si96": [10.17, 2.49, 3.23], "Si97": [5.58, 5.83, 6.78], "Si98": [6.15, 1.7, 5.23], "Si99": [3.16, 2.26, 5.98], "Si100": [2.76, 8.93, 6.3], "Si101": [3.22, 1.8, 2.07], "Si102": [3.91, 9.25, 0.87], "Si103": [1.92, 8.78, 10.65], "Si104": [1.44, 1.59, 11.42], "Si105": [9.08, 8.95, 5.56], "Si106": [8.24, 3.81, 9.94], "Si107": [8.0, 8.72, 10.49], "Si108": [11.24, 5.53, 6.93], "Si109": [9.53, 4.71, 0.82], "Cl110": [6.71, 3.13, 4.75]}}, "gap_in_hse06_ev": 5.53, "gap_in_r2scan_ev": 4.51, "levels": [{"charges": "+1/0", "above_valence_edge_in_hse06_ev": 5.02, "below_conduction_edge_in_hse06_ev": 0.51, "above_valence_edge_in_r2scan_ev": 4.37, "notes_on_hse06": ["Here a carrier lies mainly on the film's atoms beyond the defect's first neighbours at charge 0, in a trap that the film has anyway or that the defect made."]}, {"charges": "0/−1", "above_valence_edge_in_hse06_ev": 2.5, "below_conduction_edge_in_hse06_ev": 3.03, "above_valence_edge_in_r2scan_ev": 1.82, "notes_on_hse06": ["Here a carrier lies mainly on the film's atoms beyond the defect's first neighbours at charge 0 and −1, in a trap that the film has anyway or that the defect made."]}, {"charges": "+1/−1", "above_valence_edge_in_hse06_ev": 3.76, "below_conduction_edge_in_hse06_ev": 1.77, "above_valence_edge_in_r2scan_ev": 3.09, "notes_on_hse06": ["Here a carrier lies mainly on the film's atoms beyond the defect's first neighbours at charge −1, in a trap that the film has anyway or that the defect made."]}], "states_in_hse06": [{"charge": "+1", "unpaired_electrons": 0, "lowest_of_the_charges_tried_at_fermi_levels": "below 3.76 eV", "formation_energy_in_hse06_ev": -1.5, "formation_energy_in_r2scan_ev": -1.03, "correction_included_in_hse06_ev": 0.18, "bonds_of_the_added_Cl": "La at 2.79, La at 3.03, La at 3.25 Å", "unpaired_electrons_tried_in_either_method": [0], "starts": {"HSE06": 2, "r²SCAN": 13}, "largest_force_ev_per_angstrom": 0.049, "relaxed_positions_of_atoms_that_moved_over_0.15_angstrom": {"La1": [4.42, 3.76, 3.57], "La2": [4.88, 8.04, 9.12], "La3": [3.98, 10.85, 4.28], "La4": [0.22, 8.08, 4.14], "La5": [5.28, 4.05, 9.13], "La6": [7.2, 11.54, 8.74], "La7": [6.34, -1.05, 12.43], "La8": [0.72, 4.45, 2.0], "La9": [9.27, 6.76, 8.01], "La10": [9.27, 0.89, 12.04], "La11": [11.38, 9.94, 9.2], "La12": [2.96, 6.14, 5.91], "La13": [11.79, 3.93, 9.56], "La14": [10.38, 7.73, 0.86], "La15": [6.32, 6.24, 0.56], "La16": [3.42, 0.36, 9.02], "La17": [12.43, 11.18, 2.16], "La18": [8.97, 5.97, 4.04], "La19": [8.44, 3.35, 6.61], "La20": [8.47, 11.4, 4.0], "O21": [4.49, 10.17, 2.07], "O22": [5.81, 3.84, 0.24], "O24": [6.2, 10.06, 4.31], "O25": [8.54, 5.76, 1.49], "O26": [10.0, 9.13, 7.51], "O27": [0.72, 6.04, 5.48], "O28": [2.41, 9.56, 0.55], "O29": [11.14, 0.33, 7.0], "O30": [7.32, 8.1, 9.18], "O31": [4.53, 5.81, 10.51], "O32": [4.76, 1.71, 5.1], "O33": [2.09, 1.14, 0.33], "O34": [9.5, 2.28, 4.63], "O35": [11.52, 9.15, 2.24], "O36": [9.93, 7.53, 5.58], "O37": [2.84, 3.28, 1.78], "O38": [3.5, 2.66, 7.37], "O39": [2.07, 9.84, 9.62], "O40": [0.98, 3.82, 6.98], "O41": [1.15, 1.38, 9.54], "O42": [11.49, 5.87, 8.03], "O43": [7.55, 7.76, 3.84], "O44": [-0.32, 0.28, -0.14], "O45": [5.15, 6.04, 7.62], "O46": [3.19, 7.97, 2.39], "O47": [8.58, 0.97, 7.02], "O48": [9.79, 8.0, 10.05], "O49": [12.1, 8.5, 11.05], "O50": [7.77, 8.29, 0.23], "O51": [5.09, 5.49, 5.07], "O52": [10.27, 1.02, 2.56], "O53": [2.14, 4.77, 9.97], "O54": [4.73, 5.79, 2.17], "O55": [10.24, 4.8, 5.97], "O56": [11.97, 2.78, 3.51], "O57": [7.95, 11.3, 1.8], "O58": [2.96, 7.89, 7.61], "O59": [7.94, 9.33, 5.97], "O61": [3.69, 10.3, 6.65], "O62": [8.35, 10.19, 10.55], "O63": [10.38, 2.68, 7.89], "O64": [0.07, 2.87, 0.02], "O65": [5.85, 7.81, 5.9], "O66": [2.45, 6.05, 0.77], "O67": [10.97, 6.48, 2.91], "O68": [5.99, 3.36, 6.84], "O69": [5.4, 0.93, 7.61], "O70": [4.66, 1.51, 1.12], "O71": [7.19, 5.21, 10.11], "O72": [7.56, 5.77, 6.34], "O73": [2.51, 8.42, 5.15], "O74": [7.56, 2.85, 9.13], "O75": [2.74, 0.87, 2.84], "O76": [1.2, 9.94, 6.91], "O77": [2.72, 3.67, 5.15], "O78": [9.92, 3.63, 2.21], "O79": [9.85, 11.79, 9.06], "O80": [6.81, 1.35, -0.28], "O81": [5.24, -1.0, 9.85], "O82": [2.4, 5.69, 3.35], "O83": [4.72, 1.98, 10.2], "O84": [1.01, 10.71, 4.41], "O86": [1.68, 1.29, 6.29], "O87": [9.49, 4.72, 9.21], "O88": [10.16, 9.96, 4.79], "O89": [4.94, 8.15, 11.88], "Si90": [5.51, 2.32, -0.08], "Si91": [6.82, 8.69, 4.92], "Si94": [3.26, 6.37, 2.19], "Si95": [10.0, 1.14, 7.82], "Si96": [10.43, 2.45, 3.34], "Si97": [5.99, 6.18, 6.22], "Si98": [4.99, 2.13, 6.64], "Si99": [2.15, 2.84, 6.37], "Si100": [2.62, 9.1, 6.62], "Si101": [3.07, 1.72, 1.52], "Si102": [3.76, 9.0, 1.28], "Si104": [0.82, 1.26, 11.11], "Si105": [9.55, 9.06, 5.97], "Si106": [8.27, 4.02, 9.97], "Si107": [8.3, 8.57, 10.38], "Si108": [11.69, 5.15, 6.59], "Si109": [9.53, 4.62, 0.94], "Cl110": [7.2, 3.54, 3.61]}}, {"charge": "0", "unpaired_electrons": 1, "carriers": "some trapped elsewhere in the film", "formation_energy_in_hse06_ev": 3.52, "formation_energy_in_r2scan_ev": 3.34, "bonds_of_the_added_Cl": "La at 2.78, La at 3.06, La at 3.31 Å", "atoms_with_most_spin": [{"atom": "La10", "spin": 0.25, "from_the_added_atom_angstrom": 4.6, "bonds": "O at 2.37, O at 2.42, O at 2.48, O at 2.48, O at 2.55, O at 2.78, O at 2.88 Å"}, {"atom": "La14", "spin": 0.17, "from_the_added_atom_angstrom": 6.0, "bonds": "O at 2.30, O at 2.37, O at 2.53, O at 2.56, O at 2.61, O at 2.77, O at 2.85 Å"}], "other_minima": [{"uncorrected_energy_over_this_in_hse06_ev": 0.18, "unpaired_electrons": 1}], "unpaired_electrons_tried_in_either_method": [1], "starts": {"HSE06": 4, "r²SCAN": 20}, "largest_force_ev_per_angstrom": 0.039, "relaxed_positions_of_atoms_that_moved_over_0.15_angstrom": {"La1": [4.42, 3.77, 3.57], "La2": [4.89, 8.04, 9.08], "La3": [3.94, 10.86, 4.28], "La4": [0.24, 8.08, 4.16], "La5": [5.29, 4.05, 9.14], "La6": [7.16, 11.61, 8.76], "La7": [6.32, -1.06, 12.43], "La8": [0.71, 4.48, 2.0], "La9": [9.26, 6.75, 7.98], "La10": [9.31, 0.66, 12.05], "La11": [11.3, 9.89, 9.31], "La12": [2.97, 6.14, 5.92], "La13": [11.8, 3.98, 9.58], "La15": [6.33, 6.25, 0.56], "La16": [3.41, 0.37, 9.01], "La17": [12.41, 11.17, 2.1], "La18": [8.97, 5.96, 4.02], "La19": [8.47, 3.35, 6.63], "La20": [8.48, 11.41, 4.01], "O21": [4.47, 10.17, 2.08], "O22": [5.81, 3.84, 0.23], "O24": [6.14, 10.04, 4.33], "O25": [8.52, 5.75, 1.49], "O26": [9.99, 9.14, 7.51], "O27": [0.74, 6.03, 5.48], "O28": [2.43, 9.6, 0.5], "O29": [11.13, 0.35, 6.96], "O30": [7.3, 7.98, 9.15], "O31": [4.56, 5.82, 10.51], "O32": [4.74, 1.72, 5.08], "O33": [2.23, 1.19, 0.23], "O34": [9.5, 2.31, 4.63], "O35": [11.7, 9.1, 2.26], "O36": [9.9, 7.52, 5.59], "O37": [2.87, 3.29, 1.79], "O38": [3.5, 2.67, 7.37], "O39": [2.02, 9.86, 9.59], "O40": [0.97, 3.83, 6.99], "O41": [1.24, 1.54, 9.51], "O42": [11.51, 5.89, 8.03], "O43": [7.52, 7.75, 3.84], "O44": [-0.19, 0.41, -0.18], "O45": [5.13, 6.01, 7.61], "O46": [3.15, 7.98, 2.36], "O47": [8.58, 0.97, 7.03], "O48": [9.75, 7.99, 10.04], "O49": [12.14, 8.44, 11.05], "O50": [7.71, 8.28, 0.2], "O51": [5.09, 5.5, 5.06], "O52": [10.25, 1.03, 2.58], "O53": [2.18, 4.81, 9.91], "O54": [4.73, 5.81, 2.17], "O55": [10.25, 4.8, 5.99], "O56": [11.97, 2.79, 3.51], "O57": [7.9, 11.24, 1.87], "O58": [2.94, 7.89, 7.6], "O59": [7.94, 9.37, 5.94], "O61": [3.67, 10.29, 6.66], "O62": [8.17, 10.15, 10.43], "O63": [10.39, 2.66, 7.93], "O64": [0.26, 2.99, 0.04], "O65": [5.87, 7.81, 5.95], "O66": [2.46, 6.04, 0.74], "O67": [10.94, 6.5, 2.94], "O68": [6.0, 3.35, 6.84], "O69": [5.37, 0.91, 7.57], "O70": [4.71, 1.53, 1.15], "O71": [7.2, 5.19, 10.12], "O72": [7.56, 5.75, 6.34], "O73": [2.53, 8.41, 5.14], "O74": [7.56, 2.85, 9.13], "O75": [2.73, 0.87, 2.79], "O76": [1.18, 9.93, 6.88], "O77": [2.72, 3.67, 5.15], "O79": [9.84, 11.77, 9.07], "O80": [6.85, 1.34, -0.25], "O81": [5.19, -1.01, 9.82], "O82": [2.41, 5.7, 3.34], "O83": [4.8, 1.94, 10.19], "O84": [1.03, 10.73, 4.4], "O86": [1.69, 1.29, 6.3], "O87": [9.48, 4.71, 9.15], "O88": [10.17, 9.94, 4.78], "O89": [4.94, 8.15, 11.89], "Si90": [5.55, 2.31, -0.07], "Si91": [6.81, 8.7, 4.92], "Si94": [3.25, 6.38, 2.17], "Si95": [10.01, 1.13, 7.84], "Si96": [10.43, 2.47, 3.33], "Si97": [6.0, 6.17, 6.23], "Si98": [4.98, 2.14, 6.62], "Si99": [2.15, 2.84, 6.38], "Si100": [2.61, 9.1, 6.62], "Si101": [3.11, 1.73, 1.5], "Si102": [3.75, 9.01, 1.27], "Si104": [0.94, 1.38, 11.08], "Si105": [9.55, 9.07, 5.97], "Si106": [8.29, 4.02, 9.97], "Si107": [8.25, 8.53, 10.35], "Si108": [11.7, 5.16, 6.6], "Cl110": [7.18, 3.52, 3.59]}}, {"charge": "−1", "unpaired_electrons": 0, "carriers": "some trapped elsewhere in the film", "lowest_of_the_charges_tried_at_fermi_levels": "above 3.76 eV", "formation_energy_in_hse06_ev": 6.02, "formation_energy_in_r2scan_ev": 5.16, "correction_included_in_hse06_ev": 0.04, "bonds_of_the_added_Cl": "La at 2.86, La at 3.06 Å", "shortest_new_or_shortened_unbridged_contacts_between_the_films_cations": ["Si98–Si99 at 2.34 Å"], "trapped_pairs": [{"what": "a pair of electrons", "mainly_on": [{"atom": "Si99", "share": 0.21, "from_the_added_atom_angstrom": 5.6, "bonds": "O at 1.61, O at 1.62, O at 1.70, Si at 2.34 Å"}, {"atom": "Si98", "share": 0.19, "from_the_added_atom_angstrom": 4.4, "bonds": "O at 1.61, O at 1.61, O at 1.66, Si at 2.34 Å"}, {"atom": "O38", "share": 0.12, "from_the_added_atom_angstrom": 6.5, "bonds": "Si at 1.62, La at 2.58, La at 2.64 Å"}, {"atom": "O69", "share": 0.11, "from_the_added_atom_angstrom": 5.6, "bonds": "Si at 1.61, La at 2.30, La at 2.95 Å"}]}], "unpaired_electrons_tried_in_either_method": [0, 2], "starts": {"HSE06": 1, "r²SCAN": 34}, "largest_force_ev_per_angstrom": 0.023, "relaxed_positions_of_atoms_that_moved_over_0.15_angstrom": {"La1": [4.37, 3.44, 3.57], "La2": [4.63, 7.98, 9.04], "La3": [4.07, 10.56, 4.23], "La4": [0.62, 8.05, 3.83], "La5": [5.26, 4.0, 8.92], "La6": [7.25, 11.69, 8.64], "La7": [6.09, -1.08, 12.25], "La8": [0.78, 4.46, 1.56], "La9": [8.73, 7.01, 7.85], "La10": [9.14, 0.9, 12.01], "La11": [11.24, 9.49, 8.94], "La12": [2.6, 5.34, 6.18], "La13": [11.86, 3.8, 9.51], "La14": [10.19, 7.93, 0.91], "La15": [6.26, 6.17, 0.55], "La16": [3.34, 0.11, 9.1], "La17": [12.11, 11.49, 2.45], "La18": [9.27, 6.01, 4.01], "La19": [8.69, 3.51, 6.75], "La20": [7.85, 11.75, 3.74], "O21": [4.29, 10.1, 1.99], "O22": [5.53, 3.83, -0.14], "O23": [2.44, 7.22, 10.38], "O24": [6.26, 9.74, 4.06], "O26": [9.57, 9.36, 7.27], "O27": [0.67, 6.49, 5.54], "O28": [2.2, 9.21, 0.69], "O29": [11.3, 0.2, 7.09], "O30": [7.05, 8.19, 9.12], "O31": [4.39, 5.71, 10.34], "O32": [5.5, 1.3, 4.73], "O33": [1.81, 0.99, 0.6], "O34": [9.52, 3.37, 4.51], "O35": [11.35, 9.41, 2.3], "O36": [10.27, 8.05, 4.99], "O37": [2.85, 3.23, 1.67], "O38": [3.06, 3.3, 7.79], "O39": [1.98, 9.65, 9.73], "O40": [0.63, 4.94, 7.51], "O41": [1.16, 1.18, 9.7], "O42": [11.11, 7.29, 7.93], "O43": [7.56, 7.44, 3.38], "O44": [-0.53, 0.17, 0.04], "O45": [5.31, 6.06, 7.53], "O46": [3.28, 7.84, 2.63], "O47": [8.72, 1.11, 7.04], "O49": [11.91, 8.35, 11.04], "O50": [7.49, 8.35, 0.14], "O51": [4.85, 4.95, 5.23], "O52": [9.86, 1.36, 2.74], "O53": [1.92, 4.55, 10.6], "O54": [4.83, 5.61, 2.36], "O55": [10.09, 5.55, 6.3], "O56": [11.92, 2.79, 3.24], "O57": [7.84, 11.18, 1.59], "O58": [2.71, 7.36, 7.46], "O59": [7.86, 8.5, 5.76], "O60": [10.86, 5.47, 0.04], "O61": [3.88, 9.62, 7.35], "O62": [8.12, 10.25, 10.42], "O63": [10.66, 2.59, 7.85], "O64": [-0.13, 2.74, -0.02], "O65": [5.63, 7.42, 5.25], "O66": [2.65, 6.09, 0.94], "O67": [11.18, 6.53, 2.66], "O68": [6.23, 2.89, 6.8], "O69": [5.61, 0.32, 7.22], "O70": [4.46, 1.41, 0.75], "O71": [7.22, 5.34, 10.02], "O72": [7.44, 5.59, 6.01], "O73": [2.78, 8.72, 5.1], "O74": [7.6, 2.93, 9.08], "O75": [2.95, 0.97, 2.96], "O76": [1.3, 9.7, 6.95], "O77": [2.67, 3.08, 5.21], "O78": [9.99, 3.93, 2.02], "O79": [9.89, 11.72, 9.06], "O80": [6.77, 1.4, -0.35], "O81": [5.02, -1.11, 10.12], "O82": [2.41, 5.49, 3.47], "O83": [4.89, 1.79, 9.8], "O84": [1.01, 10.77, 4.52], "O85": [8.94, 3.57, 11.27], "O86": [2.12, 0.88, 6.73], "O87": [9.47, 4.77, 8.91], "O88": [9.37, 10.5, 4.74], "O89": [4.8, 7.92, 11.96], "Si90": [5.41, 2.27, -0.34], "Si91": [6.8, 8.28, 4.51], "Si92": [2.9, 5.75, 10.93], "Si93": [0.99, 11.08, 6.09], "Si94": [3.37, 6.22, 2.43], "Si95": [10.14, 1.08, 7.84], "Si96": [10.32, 2.84, 3.24], "Si97": [5.85, 5.96, 5.99], "Si98": [5.33, 1.64, 6.34], "Si99": [3.08, 2.27, 6.53], "Si100": [2.68, 8.76, 6.7], "Si101": [3.01, 1.64, 1.5], "Si102": [3.64, 8.8, 1.34], "Si103": [1.68, 8.57, 10.87], "Si104": [0.64, 1.08, 11.2], "Si105": [9.36, 9.22, 5.67], "Si106": [8.31, 4.16, 9.84], "Si107": [8.05, 8.63, 10.32], "Si108": [11.5, 6.12, 6.89], "Cl110": [7.04, 3.1, 2.61]}}]}